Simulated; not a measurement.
{"formula": "MnRuSi2", "space_group": "P4/mmm", "property": "Bader charges", "method": {"name": "r²SCAN, with Bader's analysis of the density", "program": "our DFT code", "known_error": "In our tests on over 100 crystals, our DFT code's and VASP's mean charges of an element differed by 0.01 e in the median, and by about 0.3 e at most, in perchlorates, where our DFT code's match a calculation with all the electrons."}, "notes": ["A Bader charge is not an oxidation state: in a salt it's usually smaller, and in an alloy it also counts how the atoms share the space.", "Our own script averages the atoms' charges, and gives any maximum of the density on a bond between two like atoms of a non-metal or metalloid to those atoms.", "Electrons between the atoms, as in an electride, count as an atom's unless the density has a maximum there.", "The remaining notes are on the crystal's structure and ground state.", "r²SCAN can give a metal moments that are too large, or that the real one lacks, and can choose the wrong order."], "values": {"mean_charges_e": {"Mn": -0.11, "Ru": -0.83, "Si": 0.47}, "mean_basin_volumes_Å3": {"Mn": 10.5, "Ru": 15.0, "Si": 10.2}}, "structure": {"cell": {"a": 2.846, "c": 5.669}, "sites": [["Mn", "1a", 0, 0, 0], ["Ru", "1b", 0, 0, 0.5], ["Si", "2h", 0.5, 0.5, 0.233]], "relaxed_in": "r²SCAN", "starting_structure": "a calculated one from the Alexandria database"}, "ground_state": {"method": "r²SCAN", "program": "our DFT code", "energy_above_hull_meV_per_atom": 129, "magnetic_order": "ferromagnetic"}, "run_times": {"this_property": ["Our DFT code, r²SCAN single point with Bader charges (4 atoms, 4,608 k-points, spin-polarised): 59 s on 4 vCPUs (AMD EPYC)."]}}